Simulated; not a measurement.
{"material": "amorphous Ga₁₄Se₆₄Te₂₂", "nominal_atomic_percent": {"Ga": 14.0, "Se": 64.0, "Te": 22.0}, "how_its_cells_were_made": "A learned potential (a NEP) cooled 6 melts of about 100 atoms (starting temperature 1200 K) at 0.7 K/ps, under 0.3 GPa, and another, PET-MAD, annealed them. VASP, in r²SCAN+rVV10 without spin, then relaxed each glass's atoms and volume at 0 K. The melts were cooled under a load, which was chosen to bring six trial glasses near their measured densities. So fast a quench leaves more disorder than a real glass has, and the composition may really crystallise or unmix.", "cell": "Number 5 of 6. One cell's values scatter about the glass's.", "atoms_in_the_cell": {"Ga": 14, "Se": 64, "Te": 22}, "structure": {"method": "A learned potential's quench, last relaxed in r²SCAN+rVV10 by our DFT code.", "cubic_cell_side_angstrom": 14.551, "positions_angstrom": {"Ga": [[7.86, 1.0, 0.33], [2.93, 11.18, 11.29], [13.03, 13.57, 13.64], [5.18, 0.62, 6.25], [6.64, 12.39, 1.51], [14.54, 0.44, 2.4], [1.78, 12.99, 14.14], [8.87, 13.16, 13.35], [2.51, 1.44, 0.74], [13.2, 2.43, 14.27], [3.36, 14.26, 9.34], [5.39, 3.88, 6.47], [4.55, 14.02, 13.02], [6.48, 12.32, 10.6]], "Se": [[5.75, 12.18, 3.77], [4.24, 13.3, 7.34], [1.65, 9.74, 1.24], [6.68, 2.09, 7.41], [5.59, 14.51, 0.6], [5.94, 6.31, 13.14], [11.33, 7.36, 11.93], [13.53, 0.96, 12.44], [8.47, 3.2, 1.13], [1.7, 9.14, 11.77], [1.05, 13.0, 4.94], [4.13, 8.31, 5.68], [5.41, 14.48, 10.84], [8.35, 10.11, 6.57], [3.15, 3.73, 12.5], [8.86, 13.44, 1.27], [2.77, 2.05, 9.36], [8.64, 7.28, 2.24], [13.72, 7.03, 1.13], [9.9, 4.37, 10.22], [0.17, 4.76, 4.39], [0.42, 2.62, 1.37], [11.77, 3.71, 7.19], [10.08, 0.74, 4.46], [6.24, 14.5, 4.15], [6.4, 3.16, 10.25], [7.34, 11.49, 12.65], [8.41, 0.8, 12.57], [6.68, 5.2, 9.23], [1.64, 12.91, 10.35], [6.64, 4.96, 4.66], [3.38, 10.57, 2.74], [14.48, 11.75, 13.52], [3.81, 11.77, 13.52], [11.41, 1.62, 1.16], [4.83, 10.7, 9.8], [10.45, 7.82, 3.55], [14.27, 0.48, 4.75], [11.08, 12.28, 12.81], [3.65, 2.42, 5.38], [12.47, 14.07, 1.44], [4.63, 5.49, 8.08], [8.84, 4.14, 4.84], [6.58, 10.13, 0.66], [2.08, 13.83, 1.89], [9.96, 6.78, 5.69], [13.44, 11.54, 7.0], [13.32, 2.58, 8.59], [11.2, 0.17, 10.23], [8.72, 4.35, 13.59], [12.79, 0.3, 8.51], [2.98, 4.65, 1.81], [2.81, 5.82, 11.48], [8.16, 2.01, 3.88], [12.58, 4.54, 13.27], [4.31, 2.69, 1.63], [2.37, 0.58, 13.02], [13.65, 8.58, 9.59], [8.37, 12.35, 9.1], [1.07, 12.69, 7.25], [3.71, 6.42, 4.36], [0.8, 6.32, 14.17], [0.82, 5.37, 10.26], [2.61, 9.94, 4.84]], "Te": [[9.9, 9.43, 11.39], [7.62, 7.69, 6.0], [2.66, 8.18, 14.0], [5.55, 8.41, 11.11], [8.93, 0.27, 9.02], [10.79, 10.29, 0.03], [10.67, 3.11, 12.33], [0.03, 7.15, 3.54], [1.06, 5.64, 7.73], [5.74, 3.83, 12.8], [8.86, 11.29, 4.32], [6.69, 8.89, 2.91], [0.81, 8.46, 7.69], [9.24, 13.69, 6.21], [4.71, 6.55, 1.88], [1.69, 2.26, 7.11], [12.56, 10.33, 2.08], [7.95, 8.42, 9.77], [12.21, 10.75, 9.0], [12.5, 3.51, 4.75], [11.6, 11.73, 4.25], [11.77, 6.18, 9.73]]}}, "density": {"method": "The volume that VASP's r²SCAN+rVV10 gave after the learned potential's quench.", "known_error": "It was about 4% under the measured density in 32 chalcogenide glasses and films.", "g_per_cm3": 4.76}, "thermal_conductivity": {"method": "Calculated by the harmonic theory of Allen and Feldman, in r²SCAN+rVV10 without spin, by our plane-wave PAW DFT code. That relaxed the cell's atoms again at its volume, to 0.003 eV/Å, and found its force constants by perturbation theory, at 420 eV and Γ. They were interpolated to 4×4×4 wavevectors, with the long-ranged forces of the Born charges. A mode's diffusivity sums its couplings to the others by the heat flux, and we gave that sum's delta function a Gaussian's standard deviation of 0.34 meV, which is four spacings of the lower half of the modes. The modes have Bose–Einstein statistics, and the structure is frozen at every temperature. Anharmonicity, the long free paths of sound waves, any electrons' heat and a film's interfaces are left out.", "known_error": "It usually reads low, and it failed its check on changes. For about 35 chalcogenide glasses and films at room temperature, it gave a median of about 0.75 of the measured value, and 0.6 to 1.15 for eight in ten. Most bulk selenides read about 0.7, as did Ge₂Sb₂Te₅, the best-measured film, while one laboratory's films and two Te-rich glasses mostly read high. It followed the changes among bulk Ge–Ga–Se glasses, but among like tellurides it did worse than assuming none. Other temperatures are unchecked, and many such glasses soften or crystallise below 600 K.", "cautions": ["Some of these results are doubtful; see the notes after them."], "at_300_k_w_per_m_k": 0.146, "along_x_y_and_z_at_300_k_w_per_m_k": [0.138, 0.154, 0.145], "by_temperature_w_per_m_k": {"100 K": 0.133, "150 K": 0.14, "200 K": 0.143, "250 K": 0.145, "300 K": 0.146, "400 K": 0.146, "500 K": 0.147, "600 K": 0.147}, "notes_on_the_results": {"cautions": ["In this cell, some interpolated modes away from Γ are imaginary, and are left out."]}}, "dielectric_response": {"method": "Perturbation theory in r²SCAN+rVV10 by our DFT code, on one shifted k-point, with the ions' part from the harmonic modes at Γ. One soft mode can dominate that part in a cell.", "known_error": "These weren't checked against measurements, and defect levels in a quenched cell's gap can inflate them. In 99 chalcogenide cells the electronic constant was a median 6% above that of a method in VASP, and the static one 9%.", "electronic_dielectric_constant": 10.1, "static_dielectric_constant": 17.1, "mean_born_charges_e": {"Ga": 2.56, "Se": -0.89, "Te": 0.96}}, "run_times": ["r²SCAN+rVV10 relaxation, perturbation theory with a field and Allen–Feldman sums in our DFT code (100 atoms): 3,638 s on 16 vCPUs (AMD EPYC)."]}